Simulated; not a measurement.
{"formula": "Mg2VO3", "space_group": "P-3m1", "property": "phonon spectrum", "method": {"name": "harmonic phonons by finite displacements in r²SCAN+U", "program": "The DFT code for the forces and phonopy 4.13 for the interpolation, with our own scripts for the force constants and sums", "known_error": "In our tests of r²SCAN on magnetic insulators, mostly with a U, the highest optical frequency at Γ, without any longitudinal shift, was typically 1% from the measured one and at worst 35% (17 crystals), and the entropy, which lacks the spins' part, up to 22% too low (4)."}, "notes": ["The force constants are from frozen waves at 10 distinct wavevectors, on a superlattice that is at least 10 Å across.", "In its magnetic state the force constants repeat in a cell 2 times the primitive one, in which modes are counted.", "The LO–TO splitting is from Born charges and ε∞ found by perturbation theory with PBEsol+U, on the crystal as relaxed in PBEsol+U, with a U of 2.4 eV on V, so the longitudinal modes and the highest frequency are less sure than the rest.", "The modes are counted in a larger cell than the crystal's primitive one, and each wave holds several of the crystal's own. So Γ, the zone's boundary and a wave that doubles the cell are here the larger cell's, and no frequency counts as the crystal's value at one of those.", "The sums over the modes are given whether or not the crystal survives to each temperature, and leave out anharmonicity, thermal expansion and the spins' part.", "An instability between the calculated wavevectors could be missed, as could a weak one to a uniform strain.", "The Debye temperature is that of a Debye spectrum with the same mean frequency, and can lie far from the usual one, which rests on the sound waves.", "The dispersion's lines are in the reciprocal axes of the conventional cell, and run from Γ up to the wave that doubles the cell in which modes are counted, so each point also has the modes that are folded onto it. A point with * is interpolated, which is least sure for the lowest branches, and can make a real mode imaginary. At ζ = 0 the longitudinal modes have their shift for that direction. The moments make some equivalent directions unlike. Each line is only one of those, and its indices don't say which.", "Wavevectors q are in the reciprocal axes of the conventional cell.", "The remaining notes are on the crystal's structure and ground state.", "In our tests on oxides, the gap in r²SCAN with a U missed measured ones by 0.5 eV on average, and was about as often too wide as too narrow.", "r²SCAN+U can choose the wrong magnetic order, or give one to a crystal that really has none."], "caution": "The crystal's structure or ground state is in some doubt; see the notes after the results.", "values": {"has_imaginary_modes": false, "highest_frequency_cm-1": 698, "dispersion_in_the_larger_cell_cm-1": {"(ζ, 0, 0)": {"ζ = 0": [0, 0, 0, 211, 213, 230, 238, 241, 247, 278, 280, 289, 299, 337, 344, 381, 388, 395, 395, 404, 412, 412, 416, 423, 431, 449, 459, 462, 472, 480, 513, 551, 569, 613, 639, 652], "ζ = 1/4*": [154, 171, 211, 234, 242, 258, 260, 271, 276, 283, 306, 320, 339, 349, 376, 387, 390, 399, 407, 409, 416, 419, 424, 433, 440, 445, 450, 459, 477, 489, 511, 522, 549, 566, 577, 639], "ζ = 1/2": [208, 208, 240, 240, 274, 274, 280, 280, 289, 289, 301, 301, 334, 334, 389, 389, 395, 395, 422, 422, 433, 433, 438, 438, 453, 453, 470, 470, 483, 483, 517, 517, 548, 548, 569, 569]}, "(ζ, ζ, 0)": {"ζ = 0": [0, 0, 0, 212, 213, 230, 238, 241, 247, 278, 280, 289, 299, 337, 344, 384, 388, 395, 396, 404, 412, 412, 416, 423, 424, 448, 462, 464, 472, 481, 513, 552, 569, 613, 637, 652], "ζ = 1/3*": [180, 196, 211, 244, 254, 268, 275, 276, 285, 309, 313, 326, 353, 381, 388, 391, 395, 399, 401, 414, 420, 422, 423, 434, 442, 447, 460, 476, 477, 492, 508, 523, 524, 540, 553, 631], "ζ = 1/2": [208, 208, 240, 240, 274, 274, 280, 280, 289, 289, 301, 301, 334, 334, 389, 389, 395, 395, 422, 422, 433, 433, 438, 438, 453, 453, 470, 470, 483, 483, 517, 517, 548, 548, 569, 569]}, "(0, 0, ζ)": {"ζ = 0": [0, 0, 0, 211, 213, 230, 238, 241, 247, 278, 280, 289, 299, 337, 344, 380, 386, 388, 395, 412, 412, 416, 421, 423, 425, 445, 462, 465, 472, 482, 513, 553, 569, 611, 652, 685], "ζ = 1/4*": [62, 62, 102, 178, 179, 233, 253, 258, 260, 272, 278, 289, 290, 309, 333, 378, 383, 386, 388, 409, 414, 420, 428, 432, 444, 446, 459, 464, 475, 493, 516, 545, 569, 593, 665, 691], "ζ = 1/2": [109, 110, 137, 138, 185, 215, 233, 262, 268, 269, 271, 281, 288, 319, 323, 376, 381, 381, 383, 410, 413, 418, 434, 439, 446, 450, 452, 481, 482, 501, 521, 537, 568, 578, 672, 698]}}, "density_of_states": {"bin_width_cm-1": 40, "percent_of_modes": [0, 0, 1, 2, 3, 7, 10, 10, 6, 10, 18, 14, 6, 6, 4, 2, 1, 0]}, "mean_frequency_cm-1": 384, "mean_frequency_by_element_cm-1": {"Mg": 348, "V": 268, "O": 447}, "debye_temperature_of_the_mean_frequency_K": 737, "widest_gap_cm-1": 0, "zero_point_energy_meV_per_atom": 71.4, "vibrational_free_energy_meV_per_atom": {"50 K": 71, "100 K": 71, "200 K": 66, "298 K": 55, "600 K": -16, "1000 K": -165}, "vibrational_entropy_J_per_K_mol_atoms": {"50 K": 0.2, "100 K": 1.7, "200 K": 7.9, "298 K": 14.5, "600 K": 29.4, "1000 K": 41.5}, "isochoric_heat_capacity_J_per_K_mol_atoms": {"50 K": 0.6, "100 K": 4.6, "200 K": 13.9, "298 K": 18.7, "600 K": 23.1, "1000 K": 24.3}, "isochoric_specific_heat_at_298_K_J_per_g_K": 0.76, "mean_on_site_force_constant_N_per_m": {"Mg": 188, "V": 243, "O": 197}, "rms_displacement_along_one_axis_at_298_K_Å": {"Mg": 0.063, "V": 0.057, "O": 0.064}, "rms_displacement_along_one_axis_at_0_K_Å": {"Mg": 0.047, "V": 0.037, "O": 0.051}, "rms_displacement_by_axis_at_298_K_Å": {"Mg": {"c": 0.064, "perpendicular to c": 0.063}, "V": {"c": 0.053, "perpendicular to c": 0.058}, "O": {"c": 0.063, "perpendicular to c": 0.064}}}, "structure": {"cell": {"a": 2.983, "c": 7.427}, "sites": [["Mg", "2d", "1/3", "2/3", 0.3367], ["V", "1a", 0, 0, 0], ["O", "1b", 0, 0, 0.5], ["O", "2d", "1/3", "2/3", 0.8229]], "relaxed_in": "r²SCAN+U (U = 1 eV on V)", "starting_structure": "a calculated one from the Open Quantum Materials Database"}, "ground_state": {"method": "r²SCAN+U", "program": "dft", "energy_above_hull_meV_per_atom": 0, "magnetic_order": "antiferromagnetic"}, "notes_on_the_results": {"notes": ["At Γ the optical modes are at 211, 213, 230, 237, 241, 247, 278, 280, 289, 299, 337, 344, 380, 386, 388, 395, 404, 412, 412, 416, 421, 423, 435, 455, 462, 465, 472, 482, 513, 553, 569, 613 and 652 cm⁻¹. That is without the field of a longitudinal wave, with which the highest is 685 cm⁻¹.", "On the zone's boundary, where a wave doubles the cell, the lowest mode at each point is 109 cm⁻¹ at q = (0, 0, 1/2), 155 cm⁻¹ at q = (1/4, 0, 0), 163 cm⁻¹ at q = (0, 1/4, 1/2), 208 cm⁻¹ at q = (1/2, 0, 0), 211 cm⁻¹ at q = (1/2, 0, 1/2), 212 cm⁻¹ at q = (1/4, 1/4, 1/2) and 216 cm⁻¹ at q = (1/4, 1/4, 0). The softest has 61% of its kinetic energy on V, 26% on O and 14% on Mg, and moves the atoms mostly perpendicular to c. V moves furthest.", "The spectrum has no gap wider than 6 cm⁻¹.", "The forces are those of its calculated antiferromagnetic order at 0 K.", "The remaining notes are on the crystal's structure and ground state.", "The lowest calculated mixture of competing phases rests on the fitted energy of V, with which that metal's compounds are usually off by 0.1 eV for each of its atoms, and seldom by over 0.3. Alloys and other metal-rich compounds of V are left out in r²SCAN+U, and one of them might lower the mixture.", "A non-collinear magnetic order, of which none was calculated, is likely to be lower.", "In its magnetic order, a distortion strains the crystal by up to 0.3% and shifts atoms by up to 0.05 Å, which is averaged out in the structure that is given."]}, "run_times": {"this_property": ["r²SCAN+U single point, 121 runs (spin-polarised): from 12 s (24 atoms, 120 k-points) to 2.9 min (48 atoms, 60 k-points) on 16 vCPUs, summing to 1.9 h.", "PBEsol+U single point (24 atoms, 48 k-points, spin-polarised): 17 s on 4 vCPUs (AMD EPYC).", "PBEsol+U single point (24 atoms, 160 k-points, spin-polarised): 11 s on 16 vCPUs (AMD EPYC).", "PBEsol+U relaxation (24 atoms, 48 k-points, spin-polarised, 6 steps): 9 s on 16 vCPUs (AMD EPYC).", "PBEsol+U single point with band energies, 3 runs (24 atoms, 160 k-points, spin-polarised): from 19 s (bands at 26 k-points) to 27 s (bands at 20 k-points) on 16 vCPUs, summing to 71 s.", "PBEsol+U DFPT permittivity and Born charges with their ground state (24 atoms, 75 k-points, 144-point k-mesh for the field's response in a reduced basis, spin-polarised): 5.5 min on 16 vCPUs (AMD EPYC).", "phonopy, phonon spectrum and thermal properties from given force constants (12 atoms): 4 s on 4 vCPUs (AMD EPYC).", "phonopy, phonon density of states from given force constants (12 atoms): 3 s on 4 vCPUs (AMD EPYC).", "phonopy, phonon dispersion from given force constants (12 atoms): 2 s on 4 vCPUs (AMD EPYC).", "Together these used 32 vCPU-hours."]}}